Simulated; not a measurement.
{"formula": "Ca2FeTaO6", "space_group": "P2_1/c", "property": "lattice thermal conductivity", "of": {"temperature_K": 300}, "method": {"name": "the phonons' Boltzmann equation with three-phonon, four-phonon and isotope scattering but none by spins, and wave-like tunnelling between branches, on forces from r²SCAN+U", "program": "The DFT code, phono3py 4.13 and FourPhonon 1.3, with our own scripts for the force constants", "known_error": "In our test of r²SCAN near 300 K on 44 crystals that are bonded in three dimensions, it lay typically 13% above single crystals' measured values and 50% above polycrystals', and one in ten was off by a factor of 2. None of those was a metal or a magnet, or held hydrogen."}, "notes": ["The crystal is taken as perfectly ordered, and any mixing of its elements on one kind of site, as in a solid solution, would usually lower the conductivity, and greatly if their masses differ widely.", "The conductivity is a mean over directions, for the perfect lattice as it is at 0 K, whether or not that survives to this temperature.", "The force constants were fitted to the forces in 36 randomly displaced supercells, with Born charges found by perturbation theory with PBEsol+U, on the crystal as relaxed in that, with a U of 3.5 eV on Fe.", "The forces are those of the antiferromagnetic state that was calculated, at 0 K. Heat that the spins carry is left out, and so is their scattering of phonons. That scattering would lower the lattice's part, above all where the spins are disordered. In our test at 300 K, MnF₂, MnO and MnTe, and NiO and Fe₂O₃ with a U, came out at 0.7 to 1.4 times their measured conductivities, but Cr₂O₃ at 3.4 times.", "The strongest bonds set the cubic forces' share, which says little of a loosely held atom.", "The carriers' medians are weighted by the heat that each mode carries, and that of the free path needn't be the product of the other two. These medians follow whichever modes still carry the heat, so more scattering can raise them.", "Branches are counted from the lowest at each wavevector.", "The phonons' mesh has 315 wavevectors, and a listed mode's share of the heat is that of all its equivalent wavevectors together. The modes nearest Γ also stand for the longer waves that the mesh misses, so their shares, and those of the lowest frequencies, depend on the mesh.", "Tunnelling between branches is in the conductivity, and is left out of the shares of the heat and of the medians.", "The heat capacity and the diffusivity too are the vibrations' alone.", "Wavevectors q are in the reciprocal axes of the conventional cell.", "The values leave out spin–orbit coupling.", "The remaining notes are on the crystal's structure and ground state.", "In our tests on oxides, the gap in r²SCAN with a U missed measured ones by 0.5 eV on average, and was about as often too wide as too narrow.", "r²SCAN+U can choose the wrong magnetic order, or give one to a crystal that really has none."], "caution": "The crystal's structure or ground state is in some doubt; see the notes after the results.", "structure": {"cell": {"a": 5.428, "b": 5.566, "c": 9.441, "beta": 124.91}, "sites": [["Ca", "4e", 0.2371, 0.0486, 0.7486], ["Fe", "2a", 0, 0, 0], ["Ta", "2d", 0.5, 0, 0.5], ["O", "4e", 0.1612, 0.2026, 0.4546], ["O", "4e", 0.2511, 0.7089, 0.4518], ["O", "4e", 0.3417, 0.0272, 0.2523]], "relaxed_in": "r²SCAN+U (U = 2.5 eV on Fe)", "starting_structure": "a guess, made by putting other elements into another crystal's structure, and relaxing or resizing it with learned potentials"}, "values": {"conductivity_W_per_m_K": 5.1, "conductivity_by_axis_W_per_m_K": {"a": 5.2, "b": 4.7, "c": 5.2}, "principal_conductivities_W_per_m_K": [4.7, 5.2, 5.4], "isotopically_pure_conductivity_W_per_m_K": 5.1, "conductivity_in_100_nm_grains_W_per_m_K": 3.8, "conductivity_by_axis_within_one_100_nm_grain_W_per_m_K": {"a": 3.9, "b": 3.6, "c": 3.8}, "frequency_below_which_heat_is_carried_in_100_nm_grains_cm-1": {"50%": 87, "90%": 288}, "percent_of_heat_by_the_lowest_three_branches_in_100_nm_grains": 58, "lattice_thermal_diffusivity_mm2_per_s": 1.8, "isochoric_heat_capacity_MJ_per_m3_K": 2.8, "heat_carriers": {"median_free_path_nm": 31, "median_speed_km_per_s": 3.3, "median_lifetime_ps": 7.6, "percent_of_heat_capacity_that_carries_half_the_heat": 0.64}, "frequency_below_which_heat_is_carried_cm-1": {"50%": 76, "90%": 237}, "percent_of_heat_by_frequency_cm-1": {"0 to 50": 22, "50 to 100": 47, "100 to 150": 12, "150 to 200": 6, "200 to 250": 3, "250 to 300": 3, "300 to 350": 2, "over 350": 4}, "percent_of_heat_by_branch": {"1": 21, "2": 24, "3": 24, "4": 4, "5": 5, "6": 2, "7 to 60": 21}, "modes_that_carry_the_most_heat": [{"branch": 3, "at": "q = (1/9, 0, 0)", "equivalent_wavevectors": 2, "frequency_cm-1": 59, "speed_km_per_s": 6.7, "lifetime_ps": 22, "percent_of_heat": 4.4}, {"branch": 3, "at": "q = (1/9, 0, −1/5)", "equivalent_wavevectors": 2, "frequency_cm-1": 54, "speed_km_per_s": 6.6, "lifetime_ps": 21, "percent_of_heat": 3.8}, {"branch": 3, "at": "q = (0, 1/7, 0)", "equivalent_wavevectors": 2, "frequency_cm-1": 59, "speed_km_per_s": 6.6, "lifetime_ps": 14, "percent_of_heat": 3.1}, {"branch": 3, "at": "q = (0, 1/7, 1/5)", "equivalent_wavevectors": 4, "frequency_cm-1": 86, "speed_km_per_s": 6.2, "lifetime_ps": 9.1, "percent_of_heat": 2.8}, {"branch": 3, "at": "q = (1/9, 1/7, 0)", "equivalent_wavevectors": 4, "frequency_cm-1": 84, "speed_km_per_s": 6.3, "lifetime_ps": 7.7, "percent_of_heat": 2.4}, {"branch": 1, "at": "q = (0, 0, 1/5)", "equivalent_wavevectors": 2, "frequency_cm-1": 33, "speed_km_per_s": 3.7, "lifetime_ps": 39, "percent_of_heat": 2.4}, {"branch": 2, "at": "q = (0, 1/7, 0)", "equivalent_wavevectors": 2, "frequency_cm-1": 36, "speed_km_per_s": 4.1, "lifetime_ps": 26, "percent_of_heat": 2.2}, {"branch": 3, "at": "q = (0, 0, 1/5)", "equivalent_wavevectors": 2, "frequency_cm-1": 61, "speed_km_per_s": 6.8, "lifetime_ps": 11, "percent_of_heat": 2.2}], "heat_capacity_weighted_anharmonic_linewidth_percent_of_frequency": 2.2, "cubic_forces_at_classical_thermal_displacements_percent_of_harmonic": 15, "four_phonon_percent_of_heat_carrying_phonons_scattering": 7, "tunnelling_percent_of_conductivity": 12}, "ground_state": {"method": "r²SCAN+U", "program": "dft", "energy_above_hull_meV_per_atom": 0, "magnetic_order": "antiferromagnetic"}, "notes_on_the_results": {"notes": ["The direction of the lowest principal value lies along b.", "The conductivity would be 7% higher without four-phonon scattering, and unchanged in the relaxation-time approximation.", "Our own correction for the longest sound waves, which phono3py's mesh samples poorly, gives 15% of the conductivity.", "The grains' walls are taken to scatter every phonon. The conductivity in grains includes 0.59 W/(m K) of tunnelling, which was calculated again with the walls' scattering added to the modes' widths. The values by axis within one grain include tunnelling.", "Tunnelling isn't calculated again for the mean values without four-phonon scattering and with one isotope of each element, but is held at 0.59 W/(m K).", "By the fitted force constants, the lowest optical mode at Γ is 94 cm⁻¹, moving the atoms mostly along a, with 66% of its kinetic energy on Ta, 14% on O and 13% on Ca; and the lowest mode of the waves that double the cell, at q = (0, 0, 1/2), is 74 cm⁻¹, moving the atoms mostly along a, with 53% of its kinetic energy on Ta, 18% on O, 16% on Ca and 13% on Fe. A mode can be low because its atoms are heavy, so these shares needn't show which atom is held most loosely.", "A separate calculation of its harmonic spectrum, by frozen waves, found no imaginary mode at its own wavevectors.", "The remaining notes are on the crystal's structure and ground state.", "Learned potentials relaxed some other structures of this formula and put them higher, and DFT didn't calculate them, so one may still be lower."]}, "run_times": {"this_property": ["Drawing of randomly displaced supercells: 4 s on 4 vCPUs (AMD EPYC).", "r²SCAN+U single point, 40 runs (spin-polarised): from 23 s (120 atoms, 3 k-points) to 2.1 min (200 atoms, 4 k-points) on 16 vCPUs (AMD EPYC), summing to 40 min.", "PBEsol+U single point, 2 runs (40 atoms, spin-polarised): 13 s (24 k-points) and 36 s (96 k-points) on 16 vCPUs (AMD EPYC).", "PBEsol+U relaxation (40 atoms, 24 k-points, spin-polarised, 5 steps): 25 s on 16 vCPUs (AMD EPYC).", "PBEsol+U single point with band energies, 2 runs (40 atoms, 96 k-points, spin-polarised): 57 s (bands at 53 k-points) and 70 s (bands at 73 k-points) on 16 vCPUs (AMD EPYC).", "PBEsol+U DFPT permittivity and Born charges with their ground state (40 atoms, 32 k-points, further k-points of its own for the field's response, spin-polarised): 3.5 min on 16 vCPUs (AMD EPYC).", "phono3py and FourPhonon, phonon Boltzmann transport with three-phonon scattering and randomly sampled four-phonon processes, after a fit of force constants to given forces (20 atoms, 315 three-phonon q-points): 5.2 min on 16 vCPUs (Intel Xeon).", "Together these used 14 vCPU-hours."]}}